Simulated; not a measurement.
{"formula": "K2AcReN4", "space_group": "I-4", "property": "orbital make-up of the electronic states", "method": {"name": "r²SCAN, with Löwdin's projections of the states", "program": "our DFT code", "known_error": "In our tests on 61 crystals, our DFT code and VASP agreed within 0.05 eV on a centre and 1 point on a share nine times in ten, but another choice of orbitals often changes a share by 10 to 60% of itself, and typically moves a centre by 0.1 eV, or by 0.3 for an early metal's d and 0.7 for a metal's p."}, "notes": ["Our DFT code projects the states on free atoms' orbitals, made orthogonal by Löwdin's method, and our own script averages over energy, so counts and shares are approximate.", "A shell's centre is the mean energy of the middle 80% of its filled states, over all its element's atoms, and its marks are the means around their 10% and 90% points. Its count includes its share of the bonds, so a formally empty shell has one too.", "What a shell has below the lowest energy that is counted, as in the 2s bands of N, O and F, is left out, so its count can be short.", "Energies are from the valence-band top, and states are counted down to −12 eV, or −17 for K 3p. A shell may have gaps between its marks, so its centre is a mean and needn't be a level. Weight in a distant band can pull a mark far out, and the centre too.", "The shares of the highest filled and the lowest empty state are means over any states that are degenerate with them. Those within 0.3 eV can differ, since a flatter band nearby can outweigh that state.", "The d shell of Ac is wide enough to take in part of the neighbours' states, so its weight in the filled states can be too high.", "The f shell of Ac is empty in the free atom, so its count is mixed in from other states, and its weight in the filled states depends much on the projection.", "r²SCAN puts the empty f levels of Ac too low, so their share of the lowest empty states can be too high.", "These states are calculated without spin–orbit coupling, which would split Re 5d.", "The remaining notes are on the crystal's structure and ground state.", "The gap in r²SCAN is typically 20 to 30% too narrow, by our tests."], "caution": "Some of these results are doubtful; see the notes after them.", "structure": {"cell": {"a": 6.264, "c": 8.496}, "sites": [["K", "2a", 0, 0, 0], ["K", "2c", 0, 0.5, 0.25], ["Ac", "2b", 0, 0, 0.5], ["Re", "2d", 0, 0.5, 0.75], ["N", "8g", 0.1538, 0.3122, 0.6323]], "relaxed_in": "r²SCAN", "starting_structure": "a calculated one from the Alexandria database"}, "values": {"filled_shells": {"K 3p": {"electrons_per_atom": 6.0, "centre_eV": -13.73, "lower_mark_eV": -14.5, "upper_mark_eV": -12.6}, "Ac 6d": {"electrons_per_atom": 1.5, "centre_eV": -2.38, "lower_mark_eV": -5.5, "upper_mark_eV": -0.5}, "Ac 5f": {"electrons_per_atom": 0.4, "centre_eV": -1.83, "lower_mark_eV": -4.3, "upper_mark_eV": -0.3}, "Re 5d": {"electrons_per_atom": 4.5, "centre_eV": -3.91, "lower_mark_eV": -6.3, "upper_mark_eV": -3.6}, "N 2p": {"electrons_per_atom": 4.1, "centre_eV": -1.92, "lower_mark_eV": -4.0, "upper_mark_eV": -0.2}}, "shares_within_0.3_eV_of_the_valence_band_top_percent": {"N 2p": 90, "Ac 6d": 3, "Ac 5f": 2, "the rest": 5}, "shares_within_0.3_eV_of_the_conduction_band_bottom_percent": {"Re 5d": 19, "Ac 6d": 19, "N 2p": 8, "Ac 5f": 4, "the rest": 49}, "shares_of_the_highest_filled_state_percent": {"N 2p": 91, "Ac 5f": 2, "Ac 6d": 1, "the rest": 5}, "shares_of_the_lowest_empty_state_percent": {"Ac 6d": 19, "Re 5d": 13, "N 2p": 5, "Ac 5f": 4, "the rest": 59}}, "ground_state": {"method": "r²SCAN", "program": "our DFT code", "energy_above_hull_meV_per_atom": 26, "magnetic_order": "none"}, "notes_on_the_results": {"notes": ["The highest energy at which K 3p holds most of the states is −12.61 eV, with no empty range between that and the next filled states.", "The rest of the states lies in shells that aren't named, such as most elements' outer s, or in no orbital, as between the atoms. At the conduction-band bottom it is so large that the named shells are a poor description. Most metals' empty p shells aren't projected on, so their neighbours' counts and shares take in part of that weight."]}, "run_times": {"this_property": ["Our DFT code, r²SCAN single point with density of states (8 atoms, 6×6×6 k-mesh, 13×13×13 k-mesh for the density of states): 31 s on 16 vCPUs (Intel Xeon)."]}}